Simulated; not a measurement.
{"formula": "Ag5SF4", "space_group": "I4/m", "property": "optical response and colour of a metal", "method": {"name": "r²SCAN", "program": "dft", "known_error": "In our tests on 21 metals, its reflectance near 633 nm missed the measured one by 4 percentage points in the median, but by 19 to 28 in copper, TiN and AuAl₂, and in an earlier test by 38 in VN."}, "notes": ["The spectrum is that of independent particles, without local fields or spin–orbit coupling. The free electrons' damping isn't calculated, but taken as 0.1 eV. The transitions between bands are smeared by 0.1 eV, and their lifetimes, which would smooth peaks and dips, are left out.", "A reflectance is a flat surface's at normal incidence, and the colour is that of its mirror reflection in daylight. They and ε are means over polarisations. The film is free-standing and has that mean ε, and the sunlight is AM1.5G. The sphere is far smaller than the wavelength, and a value for a range is a mean over photon energy. The dip is the lowest clear local minimum from 390 to 750 nm, and its place is only rough.", "r²SCAN puts the filled d bands of Ag too high, so any transitions from them begin too low, in a true metal by some tenths of an eV.", "The lowest plasmon is taken as the first energy at which ε₁ rises through zero with an ε₂ under 2, or under 5 if that zero is sharp. The strongest peak of energy loss can lie far higher."], "structure": {"cell": {"a": 7.858, "c": 4.92}, "sites": [["Ag", "2a", 0, 0, 0], ["Ag", "8h", 0.2072, 0.3869, 0], ["S", "2b", 0, 0, 0.5], ["F", "8h", 0.073, 0.6804, 0]], "relaxed_in": "r²SCAN", "starting_structure": "a calculated one from the Alexandria database"}, "values": {"unscreened_plasma_energy_of_free_electrons_eV": 1.93, "least_unscreened_plasma_energy_over_polarisations_eV": 1.2, "polarisation_of_plasmon_and_onset": "along c", "lowest_plasmon_eV": 1.22, "interband_onset_eV": null, "width_of_clear_window_above_plasmon_eV": 0.0, "reflectance_percent": {"450 nm": 13, "550 nm": 13, "633 nm": 11, "650 nm": 11}, "permittivity_at_633_nm": {"ε1": 2.9, "ε2": 1.9}, "dip_in_reflectance": {"wavelength_nm": 730, "reflectance_percent": 9}, "interband_ε2": {"0.5 eV": 6.8, "0.75 eV": 0.12, "1 eV": 3.4, "1.25 eV": 6.1, "1.5 eV": 3.7, "2 eV": 1.8, "3 eV": 1.5, "5 eV": 3.0}, "colour_CIELAB": {"L*": 42, "a*": -3, "b*": -1, "C*": 3}, "sunlight_absorbed_by_an_opaque_piece_percent": 77, "daylight_through_a_10_nm_film_percent": 81, "width_of_hyperbolic_range_eV": 0.34, "absorption_of_a_small_sphere_in_water_um2_per_um3": {"400 to 700 nm": 8.2, "700 to 1350 nm": 15}, "mean_interband_ε2_from_800_to_2500_nm": 3.5}, "ground_state": {"method": "r²SCAN", "program": "dft", "energy_above_hull_meV_per_atom": 4, "magnetic_order": "none"}, "notes_on_the_results": {"notes": ["The free electrons' plasma energy is 1.93 eV (1.2 across c and 2.9 along c). The plasmon is given for light polarised along c, where the crystal conducts best. With the transitions between bands, the lowest plasmon lies at 1.22 eV, where that polarisation's ε₁ rises through zero and ε₂, with the free electrons' part, is 1.7. By axis, the lowest plasmons are: 0.71 eV across c and 1.22 eV along c.", "Up to 8 eV, the mean ε₂ of the transitions between bands has local peaks of 6.2 at 1.3 eV and 4.9 at 4.6 eV. For light polarised along c, the ε₂ of the transitions between bands is already over 1 at 0.3 eV, the lowest energy that is looked at, so no onset is given. But it falls under 1 higher up. Counting only energies below 5 eV, it stays there longest from 0.57 eV, and that stretch ends at 1.17 eV. It is over 1 at the plasmon, so no clear window, in which it would stay under 1, opens there.", "At 633 nm, depending on the polarisation, it reflects 14% across c and 7% along c, a contrast of 7 points.", "Between 0.5 and 5 eV, a small sphere of it in water absorbs with its most prominent peak at 0.98 eV, where its cross-section for each volume is 35 μm² per μm³ and ε is −3.4 + 1.0i for the polarisation that absorbs most. The sphere's plasmon needs ε₁ near −3.5 and a small ε₂.", "From 0.73 eV to 1.07 eV the crystal is hyperbolic: ε₁ is negative for one polarisation and positive for another, and in both larger in size than ε₂. The loss matters least at 0.77 eV, where ε is 2.3 + 0.43i across c and −9.7 + 1.8i along c. Its lower end is set by the positive ε₁, and just beyond it ε is 0.33 + 0.71i across c. Its upper end is set by the positive ε₁, and just beyond it ε is 7.4 + 7.5i across c."]}, "run_times": {"this_property": ["r²SCAN single point with independent-particle optics (10 atoms, 384 k-points, 96-point k-mesh for the optics, 112 bands, k·p interpolation between the k-points): 59 s on 4 vCPUs (AMD EPYC)."]}}